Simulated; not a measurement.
{"series": "Core levels of the products of the adsorption of ClF3 on Ru(0001)", "what_changes": "how the surface is ended", "about": "These values are gathered from the members' own records, and the series may have further members that aren't given here. A pair of members is compared in the methods that have both. The methods disagree on it if two put it in opposite orders, each by more than any stated margin, and it's otherwise too close to tell if one is within that margin. Signs are counted likewise. A percentage is null where the mean size is within the margin. Agreement between methods doesn't show that they're right.", "quantities": [{"quantity": "Cl 2p3/2 binding energy from the Fermi level, in eV", "methods_and_checks": ["Plane-wave PAW DFT in VASP 6.6.1, as the difference of total energies with and without a core hole, corrected on a surface for the hole's periodic images. Each functional takes the same structure, which r²SCAN+rVV10 in our DFT code relaxed, mostly from a learned potential's proposal. Each element's binding energies are tied to one measured line, so the functionals' agreement on their size shows little, and it's their changes between members that test them. The runs have a frozen core, and on our test molecules r²SCAN's 2p shifts of Al, Si, P and S were on average 6 to 7% larger than all-electron PySCF's, by up to 0.6 eV, and some metals' were off by as large a share or more. A small shift whose initial- and final-state parts nearly cancel can be off by a larger one. A member with unlike atoms of an element gives the sort that its note names. Unless the quantity names an element, that atom can be of another element from one member to the next, as the one that binds comes first. Outside metals each face has its own zero, its vacuum level, so a change of binding energy between faces includes that of their potentials, and spectra wouldn't show it as it stands. Members can differ in their site and coverage, and their own records have the known errors."], "members": [{"member": "bare Ru(0001)", "note": "2p3/2 of Cl, bonded to 3 Ru of the surface; its sort is unchecked against measurements", "r²SCAN": 198.86, "RPBE": 198.95, "PBEsol": 199.0}, {"member": "Ru(0001), with a full layer of H in fcc hollows", "note": "2p3/2 of Cl in ClF, bonded to F, and to Ru of the surface; its sort is unchecked against measurements", "r²SCAN": 199.24, "RPBE": 199.23, "PBEsol": 199.29}, {"member": "Ru(0001), with a quarter layer of O in hcp hollows (2×2)", "note": "2p3/2 of Cl, bonded to 3 Ru of the surface; its sort is unchecked against measurements", "r²SCAN": 198.49, "RPBE": 198.61, "PBEsol": 198.7}], "agreement": {"margin": 0.1, "all methods": {"on_each_member's_sign": {"agree": 3, "disagree": 0}, "on_each_pair's_order": {"agree": 3, "disagree": 0}}, "RPBE against r²SCAN": {"on_each_member's_sign": {"agree": 3, "disagree": 0}, "on_each_pair's_order": {"agree": 3, "disagree": 0}, "mean_difference": 0.0667, "mean_absolute_difference_as_percent_of_the_mean_size": 0.0, "mean_absolute_difference_in_changes_between_members_as_percent_of_their_mean_size": 17.3}, "PBEsol against r²SCAN": {"on_each_member's_sign": {"agree": 3, "disagree": 0}, "on_each_pair's_order": {"agree": 3, "disagree": 0}, "mean_difference": 0.133, "mean_absolute_difference_as_percent_of_the_mean_size": 0.1, "mean_absolute_difference_in_changes_between_members_as_percent_of_their_mean_size": 21.3}}}, {"quantity": "shift from free ClF3's Cl bonded to 3 F, in eV", "methods_and_checks": ["Plane-wave PAW DFT in VASP 6.6.1, as the difference of total energies with and without a core hole, corrected on a surface for the hole's periodic images. Each functional takes the same structure, which r²SCAN+rVV10 in our DFT code relaxed, mostly from a learned potential's proposal. Each element's binding energies are tied to one measured line, so the functionals' agreement on their size shows little, and it's their changes between members that test them. The runs have a frozen core, and on our test molecules r²SCAN's 2p shifts of Al, Si, P and S were on average 6 to 7% larger than all-electron PySCF's, by up to 0.6 eV, and some metals' were off by as large a share or more. A small shift whose initial- and final-state parts nearly cancel can be off by a larger one. A member with unlike atoms of an element gives the sort that its note names. Unless the quantity names an element, that atom can be of another element from one member to the next, as the one that binds comes first. Outside metals each face has its own zero, its vacuum level, so a change of binding energy between faces includes that of their potentials, and spectra wouldn't show it as it stands. Members can differ in their site and coverage, and their own records have the known errors."], "members": [{"member": "bare Ru(0001)", "note": "2p3/2 of Cl, bonded to 3 Ru of the surface; counted from free ClF3's Cl bonded to 3 F; its sort is unchecked against measurements", "r²SCAN": -8.88, "RPBE": -8.67, "PBEsol": -8.4}, {"member": "Ru(0001), with a full layer of H in fcc hollows", "note": "2p3/2 of Cl in ClF, bonded to F, and to Ru of the surface; counted from free ClF3's Cl bonded to 3 F; its sort is unchecked against measurements", "r²SCAN": -8.54, "RPBE": -8.42, "PBEsol": -8.26}, {"member": "Ru(0001), with a quarter layer of O in hcp hollows (2×2)", "note": "2p3/2 of Cl, bonded to 3 Ru of the surface; counted from free ClF3's Cl bonded to 3 F; its sort is unchecked against measurements", "r²SCAN": -9.09, "RPBE": -8.86, "PBEsol": -8.58}], "agreement": {"margin": 0.1, "all methods": {"on_each_member's_sign": {"agree": 3, "disagree": 0}, "on_each_pair's_order": {"agree": 3, "disagree": 0}}, "RPBE against r²SCAN": {"on_each_member's_sign": {"agree": 3, "disagree": 0}, "on_each_pair's_order": {"agree": 3, "disagree": 0}, "mean_difference": 0.187, "mean_absolute_difference_as_percent_of_the_mean_size": 2.1, "mean_absolute_difference_in_changes_between_members_as_percent_of_their_mean_size": 20.0}, "PBEsol against r²SCAN": {"on_each_member's_sign": {"agree": 3, "disagree": 0}, "on_each_pair's_order": {"agree": 3, "disagree": 0}, "mean_difference": 0.423, "mean_absolute_difference_as_percent_of_the_mean_size": 4.8, "mean_absolute_difference_in_changes_between_members_as_percent_of_their_mean_size": 41.8}}}, {"quantity": "F 1s binding energy from the Fermi level, in eV", "methods_and_checks": ["Plane-wave PAW DFT in VASP 6.6.1, as the difference of total energies with and without a core hole, corrected on a surface for the hole's periodic images. Each functional takes the same structure, which r²SCAN+rVV10 in our DFT code relaxed, mostly from a learned potential's proposal. Each element's binding energies are tied to one measured line, so the functionals' agreement on their size shows little, and it's their changes between members that test them. The runs have a frozen core, and on our test molecules r²SCAN's 2p shifts of Al, Si, P and S were on average 6 to 7% larger than all-electron PySCF's, by up to 0.6 eV, and some metals' were off by as large a share or more. A small shift whose initial- and final-state parts nearly cancel can be off by a larger one. A member with unlike atoms of an element gives the sort that its note names. Unless the quantity names an element, that atom can be of another element from one member to the next, as the one that binds comes first. Outside metals each face has its own zero, its vacuum level, so a change of binding energy between faces includes that of their potentials, and spectra wouldn't show it as it stands. Members can differ in their site and coverage, and their own records have the known errors."], "members": [{"member": "bare Ru(0001)", "note": "1s of F, bonded to 3 Ru of the surface; its sort is unchecked against measurements", "r²SCAN": 683.18, "RPBE": 683.21, "PBEsol": 683.34}, {"member": "Ru(0001), with a full layer of H in fcc hollows", "note": "1s of F, bonded to Ru of the surface; the mean of 1 at 681.90 and 1 at 682.49 in r²SCAN; its sort is unchecked against measurements", "r²SCAN": 682.19, "RPBE": 682.25, "PBEsol": 682.43}, {"member": "Ru(0001), with a quarter layer of O in hcp hollows (2×2)", "note": "1s of F, bonded to Ru of the surface; its sort is unchecked against measurements", "r²SCAN": 681.97, "RPBE": 682.08, "PBEsol": 682.18}], "agreement": {"margin": 0.1, "all methods": {"on_each_member's_sign": {"agree": 3, "disagree": 0}, "on_each_pair's_order": {"agree": 3, "disagree": 0}}, "RPBE against r²SCAN": {"on_each_member's_sign": {"agree": 3, "disagree": 0}, "on_each_pair's_order": {"agree": 3, "disagree": 0}, "mean_difference": 0.0667, "mean_absolute_difference_as_percent_of_the_mean_size": 0.0, "mean_absolute_difference_in_changes_between_members_as_percent_of_their_mean_size": 6.6}, "PBEsol against r²SCAN": {"on_each_member's_sign": {"agree": 3, "disagree": 0}, "on_each_pair's_order": {"agree": 3, "disagree": 0}, "mean_difference": 0.203, "mean_absolute_difference_as_percent_of_the_mean_size": 0.0, "mean_absolute_difference_in_changes_between_members_as_percent_of_their_mean_size": 6.6}}}, {"quantity": "shift from free ClF3's F bonded to Cl, in eV", "methods_and_checks": ["Plane-wave PAW DFT in VASP 6.6.1, as the difference of total energies with and without a core hole, corrected on a surface for the hole's periodic images. Each functional takes the same structure, which r²SCAN+rVV10 in our DFT code relaxed, mostly from a learned potential's proposal. Each element's binding energies are tied to one measured line, so the functionals' agreement on their size shows little, and it's their changes between members that test them. The runs have a frozen core, and on our test molecules r²SCAN's 2p shifts of Al, Si, P and S were on average 6 to 7% larger than all-electron PySCF's, by up to 0.6 eV, and some metals' were off by as large a share or more. A small shift whose initial- and final-state parts nearly cancel can be off by a larger one. A member with unlike atoms of an element gives the sort that its note names. Unless the quantity names an element, that atom can be of another element from one member to the next, as the one that binds comes first. Outside metals each face has its own zero, its vacuum level, so a change of binding energy between faces includes that of their potentials, and spectra wouldn't show it as it stands. Members can differ in their site and coverage, and their own records have the known errors."], "members": [{"member": "bare Ru(0001)", "note": "1s of F, bonded to 3 Ru of the surface; counted from free ClF3's F bonded to Cl (the mean of 3 such atoms, at 693.16 eV in r²SCAN, which lie from 692.35 to 694.77); its sort is unchecked against measurements", "r²SCAN": -4.94, "RPBE": -4.91, "PBEsol": -4.66}, {"member": "Ru(0001), with a full layer of H in fcc hollows", "note": "1s of F, bonded to Ru of the surface; the mean of 1 at -6.26 and 1 at -5.67 in r²SCAN; counted from free ClF3's F bonded to Cl (the mean of 3 such atoms, at 693.16 eV in r²SCAN, which lie from 692.35 to 694.77); its sort is unchecked against measurements", "r²SCAN": -5.96, "RPBE": -5.9, "PBEsol": -5.71}, {"member": "Ru(0001), with a quarter layer of O in hcp hollows (2×2)", "note": "1s of F, bonded to Ru of the surface; counted from free ClF3's F bonded to Cl (the mean of 3 such atoms, at 693.16 eV in r²SCAN, which lie from 692.35 to 694.77); its sort is unchecked against measurements", "r²SCAN": -5.98, "RPBE": -5.89, "PBEsol": -5.69}], "agreement": {"margin": 0.1, "all methods": {"on_each_member's_sign": {"agree": 3, "disagree": 0}, "on_each_pair's_order": {"agree": 2, "disagree": 0, "too_close_to_tell": 1}}, "RPBE against r²SCAN": {"on_each_member's_sign": {"agree": 3, "disagree": 0}, "on_each_pair's_order": {"agree": 2, "disagree": 0, "too_close_to_tell": 1}, "mean_difference": 0.06, "mean_absolute_difference_as_percent_of_the_mean_size": 1.1, "mean_absolute_difference_in_changes_between_members_as_percent_of_their_mean_size": 5.8}, "PBEsol against r²SCAN": {"on_each_member's_sign": {"agree": 3, "disagree": 0}, "on_each_pair's_order": {"agree": 2, "disagree": 0, "too_close_to_tell": 1}, "mean_difference": 0.273, "mean_absolute_difference_as_percent_of_the_mean_size": 4.9, "mean_absolute_difference_in_changes_between_members_as_percent_of_their_mean_size": 3.8}}}, {"quantity": "shift from the substrate's own line, of a surface atom that the species has changed, in eV", "methods_and_checks": ["Plane-wave PAW DFT in VASP 6.6.1, as the difference of total energies with and without a core hole, corrected on a surface for the hole's periodic images. Each functional takes the same structure, which r²SCAN+rVV10 in our DFT code relaxed, mostly from a learned potential's proposal. Each element's binding energies are tied to one measured line, so the functionals' agreement on their size shows little, and it's their changes between members that test them. The runs have a frozen core, and on our test molecules r²SCAN's 2p shifts of Al, Si, P and S were on average 6 to 7% larger than all-electron PySCF's, by up to 0.6 eV, and some metals' were off by as large a share or more. A small shift whose initial- and final-state parts nearly cancel can be off by a larger one. A member with unlike atoms of an element gives the sort that its note names. Unless the quantity names an element, that atom can be of another element from one member to the next, as the one that binds comes first. Outside metals each face has its own zero, its vacuum level, so a change of binding energy between faces includes that of their potentials, and spectra wouldn't show it as it stands. Members can differ in their site and coverage, and their own records have the known errors."], "members": [{"member": "bare Ru(0001)", "note": "3d5/2 of surface Ru bonded to 9 Ru, and to F of the species; its sort is unchecked against measurements", "r²SCAN": -0.27, "RPBE": -0.26, "PBEsol": -0.23}, {"member": "Ru(0001), with a full layer of H in fcc hollows", "note": "3d5/2 of surface Ru bonded to 9 Ru, and to F of the species; its sort is unchecked against measurements", "r²SCAN": 0.15, "RPBE": 0.15, "PBEsol": 0.15}, {"member": "Ru(0001), with a quarter layer of O in hcp hollows (2×2)", "note": "3d5/2 of surface Ru bonded to 9 Ru, and to F of the species; its sort is unchecked against measurements", "r²SCAN": 0.04, "RPBE": 0.05, "PBEsol": 0.07}], "agreement": {"margin": 0.1, "all methods": {"on_each_member's_sign": {"agree": 2, "disagree": 0, "too_close_to_tell": 1}, "on_each_pair's_order": {"agree": 2, "disagree": 0, "too_close_to_tell": 1}}, "RPBE against r²SCAN": {"on_each_member's_sign": {"agree": 2, "disagree": 0, "too_close_to_tell": 1}, "on_each_pair's_order": {"agree": 2, "disagree": 0, "too_close_to_tell": 1}, "mean_difference": 0.00667, "mean_absolute_difference_as_percent_of_the_mean_size": 4.3, "mean_absolute_difference_in_changes_between_members_as_percent_of_their_mean_size": 2.4}, "PBEsol against r²SCAN": {"on_each_member's_sign": {"agree": 2, "disagree": 0, "too_close_to_tell": 1}, "on_each_pair's_order": {"agree": 2, "disagree": 0, "too_close_to_tell": 1}, "mean_difference": 0.0233, "mean_absolute_difference_as_percent_of_the_mean_size": 15.2, "mean_absolute_difference_in_changes_between_members_as_percent_of_their_mean_size": 9.5}}}]}